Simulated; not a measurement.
{"formula": "Y3Co3Al4", "space_group": "Pnma", "property": "magnetic ground state among collinear orders", "method": {"name": "r²SCAN", "program": "dft", "known_error": "On metals of V to Ni other than oxides and halides in our tests, it told rightly whether a magnet has a net moment or is an antiferromagnet in 82 of 96, made strong magnets' net moments 14% too large on average, and gave moments to 13 of 22 that have no magnetic order. Its competing phases and elements may have used any of our builds. Put on one zero, their energies agreed within 0.13 meV per atom in nine of ten, but about one magnetic run in fifty ended in another state."}, "notes": ["The moments are spins alone, and a site's is that within a sphere whose radius is about 0.4 of its atom's shortest bond.", "A label such as Y2 counts that element's sites, in the structure's order.", "r²SCAN puts the magnetic metals Cr, Fe and Co too low in energy beside many of their compounds, so one that has been made can seem unstable, most of all where that element is among its competing phases.", "Plain r²SCAN's moments in the antiferromagnetic metals that we tested were about right where the measured ones are large, but 1 to 2 μB too high where those are about 2 μB or less. Plain r²SCAN also gives moments, small or large, to many metals that have no magnetic order."], "caution": "Some of these results are doubtful; see the notes after them.", "structure": {"cell": {"a": 25.648, "b": 4.013, "c": 6.981}, "sites": [["Y", "4c", 0.0363, 0.25, 0.1535], ["Y", "4c", 0.1322, 0.25, 0.5208], ["Y", "4c", 0.1737, 0.25, 0.0163], ["Co", "4c", 0.0423, 0.25, 0.7213], ["Co", "4c", 0.2374, 0.25, 0.5267], ["Co", "4c", 0.3867, 0.25, 0.722], ["Al", "4c", 0.2815, 0.25, 0.2166], ["Al", "4c", 0.2856, 0.25, 0.8299], ["Al", "4c", 0.4138, 0.25, 0.3527], ["Al", "4c", 0.4629, 0.25, 0.9946]], "relaxed_in": "r²SCAN", "starting_structure": "a guess, made by putting other elements into another crystal's structure, and relaxing or resizing it with learned potentials"}, "values": {"magnetic_order": "antiferromagnetic", "kind_of_order_is_decided_in_this_method": true, "net_moment_μB_per_formula_unit": 0.0, "site_moments_μB": {"Y2": [0.06, -0.06], "Y3": [0.06, -0.06], "Co1": [0.6, -0.6], "Co2": [0.05, -0.05], "Co3": [1.4, -1.4]}, "list_of_orders": [{"order": "the ground state's order (spins opposed in all of the Co1–Co3 pairs at 3.99 Å, none of the Co1–Co1 pairs at 4.27 Å, all of the Co1–Co3 pairs at 4.42 Å and all of the Co3–Co3 pairs at 8.07 Å)", "energy_meV_per_magnetic_atom": -2.5}, {"order": "spins opposed in none of the Co1–Co3 pairs at 3.99 Å, all of the Co1–Co1 pairs at 4.27 Å, all of the Co1–Co3 pairs at 4.42 Å and all of the Co3–Co3 pairs at 8.07 Å", "energy_meV_per_magnetic_atom": -1.5}, {"order": "spins opposed in none of the Co1–Co3 pairs at 3.99 Å, none of the Co1–Co1 pairs at 4.27 Å, half of the Co1–Co3 pairs at 4.42 Å and half of the Co3–Co3 pairs at 8.07 Å", "energy_meV_per_magnetic_atom": -0.8}, {"order": "spins opposed in all of the Co1–Co3 pairs at 3.99 Å, none of the Co1–Co1 pairs at 4.27 Å, all of the Co1–Co3 pairs at 4.42 Å and none of the Co3–Co3 pairs at 8.07 Å", "energy_meV_per_magnetic_atom": 0}]}, "ground_state": {"method": "r²SCAN", "program": "dft", "energy_above_hull_meV_per_atom": 37}, "notes_on_the_results": {"notes": ["By their coarse meshes of k-points, the list's energies can be several meV off.", "Spins are opposed in all of the Co1–Co3 pairs at 4.01 Å and in none of the Co1–Co1 pairs at 4.01 Å.", "This is the lowest state found from 41 collinear starts. The list's distances and energies, per magnetic atom, are from rougher runs with fewer k-points, on the structure relaxed from parallel spins. With the two compared states relaxed and with the full k-points, this state lies 3.1 meV per magnetic atom below the state that parallel spins led to. Some spins of a parallel start turned over by themselves, so there is no relaxed parallel state to compare with. The list leaves out further states, from −0.4 up. The atoms that count as magnetic here are 2/3 of the Co."]}}